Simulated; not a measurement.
{"formula": "TlLaZnTe3", "space_group": "Cmcm", "property": "electric field gradients and quadrupole couplings", "method": {"name": "r²SCAN+rVV10", "program": "dft", "known_error": "In our tests on 74 crystals, 83 quadrupole couplings of various elements lay typically 10% from the measured ones, and within 25% four times in five, though small ones can be far off."}, "notes": ["The gradients are for atoms at rest. Vzz is the tensor's principal value of largest size. A coupling is the size of eQVzz/h, for the isotope's tabulated quadrupole moment Q (Stone, IAEA, INDC(NDS)-0833, 2021). A site's number counts its element's sites in the structure's order.", "Spin–orbit coupling is left out, which can move the gradients at and beside Tl and Te. In our tests it moved some heavy elements' by next to nothing, and Bi's in Bi₂Se₃ by over half.", "We haven't compared a gradient at Tl with measurement, so the known error doesn't cover it.", "The remaining notes are on the crystal's structure and ground state.", "The gap in r²SCAN+rVV10 is typically 20 to 30% too narrow, by our tests.", "With spin–orbit coupling a gap in r²SCAN+rVV10 is usually too narrow, so it needn't be nearer the real one than the gap without."], "caution": "Some of these results are doubtful; see the notes after them.", "values": {"sites": {"Tl": {"Vzz_1e21_V_per_m2": -5.52, "asymmetry": 0.13}, "La": {"Vzz_1e21_V_per_m2": 2.93, "asymmetry": 0.27, "Vzz_axis": "towards a neighbouring Te", "isotope": "139La", "quadrupole_coupling_size_MHz": 14.6, "highest_NQR_line_MHz": 3.11}, "Zn": {"Vzz_1e21_V_per_m2": -2.68, "asymmetry": 0.43, "isotope": "67Zn", "quadrupole_coupling_size_MHz": 7.9, "highest_NQR_line_MHz": 2.29}, "Te1": {"Vzz_1e21_V_per_m2": -22.4, "asymmetry": 0.87}, "Te2": {"Vzz_1e21_V_per_m2": 22.8, "asymmetry": 0.2}}}, "structure": {"cell": {"a": 4.469, "b": 15.05, "c": 12.036}, "sites": [["Tl", "4c", 0, 0.2468, 0.25], ["La", "4a", 0, 0, 0], ["Zn", "4c", 0, 0.537, 0.25], ["Te", "4c", 0, 0.9277, 0.25], ["Te", "8f", 0, 0.3589, 0.5725]], "relaxed_in": "r²SCAN+rVV10", "starting_structure": "a calculated one from the Open Quantum Materials Database"}, "ground_state": {"method": "r²SCAN+rVV10", "program": "dft", "energy_above_hull_meV_per_atom": 31, "magnetic_order": "none"}, "notes_on_the_results": {"notes": ["Where the asymmetry is near 1, Vzz's sign and axis say little."]}, "run_times": {"this_property": ["r²SCAN+rVV10 single point with electric field gradients (12 atoms, 96 k-points): 49 s on 4 vCPUs (Intel Xeon)."]}}